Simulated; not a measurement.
{"title": "Later ligand exchange, on Si(100)-(2×1), with one OH and one H on each dimer, and every OH on the same side of the row: first SiH₂Cl₂ binds at O–H and loses Cl as HCl; and in this step the grafted group loses Cl as HCl to another O–H", "sort": "later ligand exchange", "process": "Steps of this sort occur in a precursor's half-cycle of atomic layer deposition. These molecules and this surface are one of many combinations that were calculated for comparison, and need not be a working process.", "equation": "O–H* + O–SiH₂Cl* → (O)₂SiH₂* + HCl", "notation": "A star marks what is bound to the surface. The atoms before a grafted atom count the surface's hydrogens that its ligands have taken, and it may be bonded to more.", "surface": "Si(100)-(2×1), with one OH and one H on each dimer, and every OH on the same side of the row, carrying the product of O–H* + SiH₂Cl₂ → O–SiH₂Cl* + HCl. Its Si atom is bonded to one O of the face's own", "molecules": ["SiH₂Cl₂, dichlorosilane (DCS)", "HCl, hydrogen chloride"], "series": [{"series": "on several surfaces: first SiH₂Cl₂ binds at X–H and loses Cl as HCl; and in this step the grafted group loses Cl as HCl to another X–H", "what_changes": "the surface", "here": "Si(100)-(2×1), with one OH and one H on each dimer, and every OH on the same side of the row"}, {"series": "on Si(100)-(2×1), with one OH and one H on each dimer, and every OH on the same side of the row: first SiH₂L₂ binds at O–H and loses L as HL; and in this step the grafted group loses L as HL to another O–H", "what_changes": "the ligand L", "here": "Cl"}, {"series": "on Si(100)-(2×1), with one OH and one H on each dimer, and every OH on the same side of the row: first a precursor of Si binds at O–H and loses Cl as HCl; and in this step the grafted group loses Cl as HCl to another O–H", "what_changes": "the rest of the precursor", "here": "SiH₂Cl₂"}, {"series": "on Si(100)-(2×1), with one OH and one H on each dimer, and every OH on the same side of the row: SiH₂Cl₂ loses one Cl after another, the first as it arrives from the gas", "what_changes": "the number of ligands already lost", "here": 1}], "method": {"slab": "The slab was cut from the bulk crystal, with 7 atomic layers and an H-capped back. The lowest 2 layers and their H are held. The best arrangements from annealing with the learned potential PET-MAD-S were at most 0.01 eV lower in DFT. The cell has r²SCAN+rVV10's own lattice constants. For this record DFT relaxed all but the 32 held atoms of the slab's 87 (Si₅₇H₂₅O₄Cl), in a periodic cell of 10.87 by 10.87 Å at 90° (1.18 nm²) that is 25 Å high.", "dft": "Plane-wave PAW DFT in our DFT code, with a cutoff of 540 eV (around which the plane waves fade out), a 2×2 mesh of k-points shifted from Γ by 0.5 and 0.5 of a step, Gaussian smearing of 0.01 eV and a dipole correction. Each gas is one molecule in a box, at the same cutoff. Structures were converged on r²SCAN+rVV10's own forces, to 0.03 eV/Å unless a doubt says otherwise, by our optimiser, in which a learned potential only chooses the next point. Each energy is then a single point with a search for lower electronic states, magnetic ones included. The values in HSE06-D3(BJ), rev-vdW-DF2, RPBE and ωB97M-V are such single points on r²SCAN+rVV10's structures, and not those methods' own minima or saddles. RPBE has no dispersion term, so can put a state that dispersion binds, as it does a large adsorbed molecule, far too high.", "search": "Paths were searched with the potential PET-MAD (PET-MAD-S 1.6, learned from r²SCAN without spin), with D3(BJ) added. From 2 choices of reacting atoms it relaxed 221 poses with the bonds half made, tried to climb from 33 of them to saddles, and drove the bonds from 20 other starts, and found 36 paths, repeats included. A second learned potential made 146 further searches for saddles. 9 of the lowest paths were then tried in DFT. The record gives one that runs downhill from the gas if there is one, and otherwise the lowest, preferring those without side reactions. Each saddle has a negative curvature in DFT, and was followed down on both sides. A lower path, or another reaction altogether, may exist.", "clusters": "A value “on a cluster” is the slab's in ωB97M-V, plus the named method's less ωB97M-V's on H7ClO2Si2, which is cut from each structure around the reacting atoms, with H on its 4 cut bonds. A gas is its own cluster. Those runs are our DFT code's, all-electron and scalar-relativistic, with the functionals in x2c-TZVPPall with added diffuse functions, and with no counterpoise correction. CCSD(T) is on restricted Hartree–Fock orbitals, with a frozen core and frozen natural orbitals, in x2c-TZVPPall, and MP2 adds the step to x2c-QZVPPall with diffuse functions, without extrapolating. Whatever the cluster leaves out, such as most of a molecule's binding by dispersion, stays the hybrid's. As a test of the cut, the change from r²SCAN+rVV10 to ωB97M-V in the barrier differs by 0.07 eV between cluster and slab, or 6% of that value.", "zero_point_terms": "They are harmonic, from the vibrations of 8 atoms at and around the reacting bonds, with all the others held. Each is for r²SCAN+rVV10's own states, and needn't suit a method whose value is between others.", "warnings": "The optimiser's points go through the program's interface for dynamics, which can warn of a trajectory's energy whenever the search jumps to an unrelated structure. A real change of electronic state at a given structure shows against its single point, and is then listed as a doubt."}, "known_errors": ["This sort of step missed our check against measurements. Against 4 measured apparent activation energies, of silanes with silica's OH and of water with Al–CH₃, with zero-point terms added, r²SCAN+rVV10 was off by 0.27 eV on average (31% of their mean size), and too low in 2. On the same structures the error was 0.26 eV (30%) in HSE06-D3(BJ), 0.28 eV (33%) in rev-vdW-DF2, 0.48 eV (56%) in RPBE. Of 5 differences over 0.3 eV between those cases, r²SCAN+rVV10 had the right sign in 3, and was off by 0.45 eV (55%) on average. One reference was measured in supercritical CO₂, and one is our slope through two measured rates. No barrier of a metal precursor, or on a nitride, was checked. As a rough test of energies, one molecule's ligand exchanges in r²SCAN+rVV10 released this share of a whole cycle's measured heat, which includes the film's condensation: 72% for Al₂O₃.", "In 97 random steps of this kind, searched with one potential, a second search with twice the tries found a path more than 0.1 eV lower, or one with no barrier, in 16, where barriers averaged 0.9 eV. Three slower ones hadn't ended, and neither search can find a mechanism that wasn't among its routes.", "On our structures, mostly of non-metals, VASP's single points repeated 133 of r²SCAN+rVV10's barriers to 0.008 eV on average (1% of their mean size), and 159 reaction energies to 0.012 eV (1%). A finer k-mesh moved such values by under 0.01 eV on average (under 1%), and by 0.17 eV at most.", "Energies are electronic ones, extrapolated to no smearing, with no zero-point, thermal or entropy terms and no spin–orbit coupling. They hold for this slab and coverage, and the slab's size wasn't varied for this case."], "reacting_bonds": {"site_and_mechanism": "at an OH bonded to one Si, with that group's own hydrogen", "bonds_to_form": ["H74–Cl87", "Si84–O73"], "bonds_to_break": ["O73–H74", "Si84–Cl87"]}, "outcome": "One saddle was found on the path.", "values": [{"quantity": "barrier", "definition": "The energy of the saddle less that of the surface before the step. The path itself starts 0.13 eV above the latter, and no barrier between those two was calculated.", "eV": {"r²SCAN+rVV10": 1.09, "CCSD(T) on a cluster": 1.16, "HSE06-D3(BJ)": 1.13, "rev-vdW-DF2": 1.06, "RPBE": 1.33, "ωB97M-V": 1.1}, "agreement": "The slab's 4 methods with dispersion span 0.07 eV, or 6% of r²SCAN+rVV10's value.", "zero_point_term_to_add_eV": {"r²SCAN+rVV10": -0.01}}, {"quantity": "reverse barrier", "definition": "The energy of the saddle less that of the path's end.", "eV": {"r²SCAN+rVV10": 0.83, "CCSD(T) on a cluster": 0.96, "HSE06-D3(BJ)": 0.81, "rev-vdW-DF2": 0.82, "RPBE": 0.92, "ωB97M-V": 0.84}, "agreement": "The slab's 4 methods with dispersion span 0.03 eV, or 4% of r²SCAN+rVV10's value.", "zero_point_term_to_add_eV": {"r²SCAN+rVV10": 0.05}}, {"quantity": "reaction energy", "definition": "The energy of the products apart less that of the surface before the step. It's negative where the step releases energy. The surface after was relaxed from this path's end, and may not be in its lowest form.", "eV": {"r²SCAN+rVV10": 0.54, "CCSD(T) on a cluster": 0.5, "HSE06-D3(BJ)": 0.62, "rev-vdW-DF2": 0.51, "RPBE": 0.23, "ωB97M-V": 0.55}, "agreement": "The slab's 4 methods with dispersion agree on the sign, and span 0.11 eV, or 20% of r²SCAN+rVV10's value. RPBE, without dispersion, has the same sign as r²SCAN+rVV10.", "zero_point_term_to_add_eV": {"r²SCAN+rVV10": -0.11}}, {"quantity": "reaction energy before anything leaves", "definition": "The energy of the path's end less that of the surface before the step.", "eV": {"r²SCAN+rVV10": 0.27, "CCSD(T) on a cluster": 0.2, "HSE06-D3(BJ)": 0.32, "rev-vdW-DF2": 0.24, "RPBE": 0.41, "ωB97M-V": 0.26}, "agreement": "The slab's 4 methods with dispersion agree on the sign, and span 0.08 eV, or 30% of r²SCAN+rVV10's value. RPBE, without dispersion, has the same sign as r²SCAN+rVV10.", "zero_point_term_to_add_eV": {"r²SCAN+rVV10": -0.06}}, {"quantity": "desorption energy of what leaves", "definition": "The energy of the products apart less that of the path's end. It includes the surface's relaxation afterwards, and no barrier to it was searched for.", "eV": {"r²SCAN+rVV10": 0.28, "CCSD(T) on a cluster": 0.29, "HSE06-D3(BJ)": 0.3, "rev-vdW-DF2": 0.27, "RPBE": -0.18, "ωB97M-V": 0.29}, "agreement": "The slab's 4 methods with dispersion agree on the sign, and span 0.03 eV, or 11% of r²SCAN+rVV10's value. RPBE, without dispersion, has the opposite sign to r²SCAN+rVV10.", "zero_point_term_to_add_eV": {"r²SCAN+rVV10": -0.05}}], "rate_constants": {"about": "log₁₀ of rates in s⁻¹ over one saddle at one site, by harmonic transition-state theory. Each takes its method's energies, and r²SCAN+rVV10's quantum vibrations of the atoms that the zero-point terms cover, with those under 50 cm⁻¹ raised to that. The spread is that of the methods with dispersion. It isn't the whole error, since tunnelling, other paths, anharmonic motion and the other atoms' entropy are left out. None is given where a barrier is too low for the theory, or from a molecule that the method binds by under 3kT. They haven't been checked against measurements, and aren't rates of growth or etching.", "tables": [{"of": "From the surface before the step over the saddle.", "rates": [{"celsius": 100, "log10_per_second": {"r²SCAN+rVV10": -3.0, "CCSD(T) on a cluster": -3.9, "HSE06-D3(BJ)": -3.5, "rev-vdW-DF2": -2.6, "RPBE": -6.3, "ωB97M-V": -3.1}, "spread_in_decades": 1.3}, {"celsius": 200, "log10_per_second": {"r²SCAN+rVV10": 0.0, "CCSD(T) on a cluster": -0.7, "HSE06-D3(BJ)": -0.4, "rev-vdW-DF2": 0.3, "RPBE": -2.6, "ωB97M-V": -0.1}, "spread_in_decades": 1.0}, {"celsius": 300, "log10_per_second": {"r²SCAN+rVV10": 1.9, "CCSD(T) on a cluster": 1.4, "HSE06-D3(BJ)": 1.6, "rev-vdW-DF2": 2.2, "RPBE": -0.2, "ωB97M-V": 1.9}, "spread_in_decades": 0.8}, {"celsius": 400, "log10_per_second": {"r²SCAN+rVV10": 3.3, "CCSD(T) on a cluster": 2.8, "HSE06-D3(BJ)": 3.0, "rev-vdW-DF2": 3.5, "RPBE": 1.5, "ωB97M-V": 3.2}, "spread_in_decades": 0.7}]}, {"of": "Backwards from the path's end over the saddle. The molecule can desorb instead, so this doesn't rank gases by how readily they react.", "rates": [{"celsius": 100, "log10_per_second": {"r²SCAN+rVV10": -0.1, "CCSD(T) on a cluster": -1.9, "HSE06-D3(BJ)": 0.1, "rev-vdW-DF2": 0.0, "RPBE": null, "ωB97M-V": -0.3}, "spread_in_decades": 2.0}, {"celsius": 200, "log10_per_second": {"r²SCAN+rVV10": 2.4, "CCSD(T) on a cluster": 1.0, "HSE06-D3(BJ)": 2.5, "rev-vdW-DF2": 2.4, "RPBE": null, "ωB97M-V": 2.2}, "spread_in_decades": 1.5}, {"celsius": 300, "log10_per_second": {"r²SCAN+rVV10": 3.9, "CCSD(T) on a cluster": 2.8, "HSE06-D3(BJ)": 4.1, "rev-vdW-DF2": 4.0, "RPBE": null, "ωB97M-V": 3.8}, "spread_in_decades": 1.3}, {"celsius": 400, "log10_per_second": {"r²SCAN+rVV10": 5.1, "CCSD(T) on a cluster": 4.1, "HSE06-D3(BJ)": 5.2, "rev-vdW-DF2": 5.1, "RPBE": null, "ωB97M-V": 5.0}, "spread_in_decades": 1.1}]}]}, "notes": ["A separate search over sites and conformers found no product of this equation alone that lies more than 0.05 eV below this path's."], "states": {"about": "All of these are r²SCAN+rVV10's, unless a key names another method. An atom's number is its place in the cell, and a bonded neighbour is any atom within about 1.3 times the sum of the covalent radii, which at a saddle can be a mere contact. Energies count from the surface before the step, with any arriving gas far away. An imaginary wavenumber is from DFT's curvature along a direction that the optimiser's model gave, so its size is a lower limit. Stiff vibrations are the harmonic ones above 1300 cm⁻¹, of the atoms around the reacting bonds alone. Bader's charges are left out where their basins were doubtful, and on a slab with covalent bonds between like atoms, where their signs can mislead. Löwdin's are on another scale, and are too positive by the electrons that their orbitals miss, as their mean shows. A slab's gap and edges are those of the whole thin slab at its k-points, surface states and underside included, so they aren't the material's own. Those points omit Γ, so they can overstate even the slab's gap, and serve only to compare states. Where a molecule has no bound empty level, its LUMO is a state of its box. The dipole is the whole cell's, and is positive where its positive end is on top.", "in_order": [{"state": "the surface before the step", "is": "a minimum", "energy_eV": 0.0, "lengths_Å": {"H74–Cl87": 5.99, "Si84–O73": 3.82, "O73–H74": 0.96, "Si84–Cl87": 2.08}, "stiff_vibrations_per_cm": [2252, 2282, 3811], "bonded_neighbours_Å": {"O73": "H74 0.96, Si49 1.66", "H74": "O73 0.96", "Si84": "H86 1.47, H85 1.48, O83 1.61, Cl87 2.08", "Cl87": "Si84 2.08"}, "loewdin_charges_e": {"O73": -0.75, "H74": 0.43, "Si84": 1.15, "Cl87": -0.27, "mean of all atoms": 0.04}, "gap_eV": {"r²SCAN+rVV10": 1.55, "HSE06-D3(BJ)": 1.99}, "band_edges_from_the_vacuum_eV": {"r²SCAN+rVV10": {"highest_filled": -5.04, "lowest_empty": -3.49}, "HSE06-D3(BJ)": {"highest_filled": -5.33, "lowest_empty": -3.34}}, "dipole_e_Å": 0.14}, {"state": "the path's start", "is": "a minimum", "energy_eV": 0.13, "lengths_Å": {"H74–Cl87": 3.88, "Si84–O73": 3.57, "O73–H74": 0.96, "Si84–Cl87": 2.05}}, {"state": "the saddle", "is": "a saddle", "energy_eV": 1.09, "lengths_Å": {"H74–Cl87": 1.88, "Si84–O73": 1.82, "O73–H74": 1.02, "Si84–Cl87": 2.54}, "angles_deg": {"O73–H74–Cl87": 131, "Si84–Cl87–H74": 57, "H74–O73–Si84": 97, "Cl87–Si84–O73": 73}, "imaginary_wavenumber_per_cm": 153, "stiff_vibrations_per_cm": [2141, 2298, 2732], "bonded_neighbours_Å": {"O73": "H74 1.02, Si49 1.78, Si84 1.82", "H74": "O73 1.02", "Si84": "H86 1.47, H85 1.50, O83 1.65, O73 1.82, Cl87 2.54", "Cl87": "Si84 2.54"}, "loewdin_charges_e": {"O73": -0.66, "H74": 0.38, "Si84": 1.21, "Cl87": -0.48, "mean of all atoms": 0.04}, "gap_eV": {"r²SCAN+rVV10": 1.55, "HSE06-D3(BJ)": 1.99}, "dipole_e_Å": -0.11}, {"state": "the path's end", "is": "a minimum", "energy_eV": 0.27, "lengths_Å": {"H74–Cl87": 1.3, "Si84–O73": 1.66, "O73–H74": 1.83, "Si84–Cl87": 4.21}, "stiff_vibrations_per_cm": [2233, 2267, 2634], "bonded_neighbours_Å": {"O73": "Si84 1.66, Si49 1.69", "H74": "Cl87 1.30", "Si84": "H86 1.47, H85 1.48, O83 1.64, O73 1.66", "Cl87": "H74 1.30"}, "loewdin_charges_e": {"O73": -0.79, "H74": 0.26, "Si84": 1.31, "Cl87": -0.22, "mean of all atoms": 0.04}, "gap_eV": {"r²SCAN+rVV10": 1.55, "HSE06-D3(BJ)": 1.99}, "dipole_e_Å": 0.04}, {"state": "the surface after the step", "is": "a minimum", "lengths_Å": {"Si84–O73": 1.64}, "stiff_vibrations_per_cm": [2227, 2254], "bonded_neighbours_Å": {"O73": "Si84 1.64, Si49 1.66", "Si84": "H86 1.48, H85 1.48, O73 1.64, O83 1.65"}, "loewdin_charges_e": {"O73": -0.8, "Si84": 1.32, "mean of all atoms": 0.04}, "gap_eV": {"r²SCAN+rVV10": 1.55, "HSE06-D3(BJ)": 1.98}, "band_edges_from_the_vacuum_eV": {"r²SCAN+rVV10": {"highest_filled": -5.07, "lowest_empty": -3.53}, "HSE06-D3(BJ)": {"highest_filled": -5.35, "lowest_empty": -3.37}}, "dipole_e_Å": 0.11}, {"state": "the leaving gas", "is": "a molecule of HCl", "lengths_Å": {"H74–Cl87": 1.28}, "stiff_vibrations_per_cm": [2972], "bonded_neighbours_Å": {"H74": "Cl87 1.28", "Cl87": "H74 1.28"}, "loewdin_charges_e": {"H74": 0.28, "Cl87": -0.19, "mean of all atoms": 0.05}, "homo_lumo_gap_eV": {"r²SCAN+rVV10": 7.77, "HSE06-D3(BJ)": 8.29}}]}, "structures": {"about": "Positions in Å of the reacting groups and the atoms that hold them, with the vacuum along +z. The slab is periodic in its plane, so two bonded atoms may be printed a cell apart. The minima and saddles are r²SCAN+rVV10's.", "the path's start": "Si49 3.26 4.96 14.95; O73 2.87 5.47 16.48; H74 3.42 6.19 16.82; O83 -0.02 2.46 16.50; Si84 0.42 3.26 17.84; H85 1.89 3.26 17.99; H86 -0.26 2.63 18.98; Cl87 -0.22 5.20 17.73", "the saddle": "Si49 3.22 4.83 14.85; O73 2.54 5.03 16.48; H74 1.82 5.75 16.55; O83 0.44 2.82 16.48; Si84 1.60 3.68 17.27; H85 2.77 2.77 17.11; H86 1.42 3.89 18.71; Cl87 0.02 5.66 17.07", "the path's end": "Si49 3.15 4.83 14.91; O73 2.41 4.96 16.42; H74 2.43 6.71 16.98; O83 0.47 3.01 16.42; Si84 1.51 3.90 17.32; H85 2.44 2.99 18.01; H86 0.71 4.72 18.25; Cl87 2.56 7.98 17.19"}, "run_times": ["search for the lowest product with the learned potential PET-MAD and D3(BJ), 2 runs (87 to 89 atoms): 234 to 370 s each on 16 vCPUs (AMD EPYC).", "first guesses at the step's saddles with the learned potential PET-MAD and D3(BJ), 2 runs (87 to 89 atoms): 253 to 332 s each on 16 vCPUs (AMD EPYC, Intel Xeon).", "relaxations with a learned potential, and not DFT, 2 runs (85 to 87 atoms): 11 to 34 s each on one shared H100.", "checks of the proposed structures with the learned potential PET-MAD and D3(BJ), 3 runs (87 to 89 atoms): 21 to 51 s each on 8 vCPUs (AMD EPYC, Intel Xeon).", "r²SCAN+rVV10 relaxation in our DFT code, with the learned potential PET-MAD choosing the steps, 11 runs (84 to 87 atoms): 42 to 192 s each on 16 vCPUs (AMD EPYC, Intel Xeon, Intel Xeon 6975P-C).", "r²SCAN+rVV10 single point in our DFT code, with a search for lower electronic states, 14 runs (84 to 87 atoms): 48 to 242 s each on 16 vCPUs (AMD EPYC, Intel Xeon).", "r²SCAN+rVV10 relaxation of a molecule in our DFT code, with the learned potential PET-MAD choosing the steps, 2 runs (2 to 5 atoms): 17 to 19 s each on 8 vCPUs (AMD EPYC).", "r²SCAN+rVV10 single point of a molecule in our DFT code, with a search for lower electronic states, 2 runs (2 to 5 atoms): 17 to 23 s each on 8 vCPUs (AMD EPYC).", "search for the step's paths with the learned potential PET-MAD and D3(BJ) (87 atoms): 2,857 s on 16 vCPUs (AMD EPYC).", "searches for saddles and their ends with a learned potential, and not DFT, 3 runs (87 atoms): 14 to 91 s each on one shared H100.", "turning groups about their bonds, with no energies: 2 s on 4 vCPUs (Intel Xeon).", "r²SCAN+rVV10 search for saddles and their ends in our DFT code, with the learned potential PET-MAD choosing the steps (87 atoms): 1,347 s on 16 vCPUs (Intel Xeon).", "rev-vdW-DF2 single point of a molecule in our DFT code, with a search for lower electronic states (2 atoms): 13 s on 8 vCPUs (AMD EPYC 9755).", "RPBE single point of a molecule in our DFT code, with a search for lower electronic states (2 atoms): 7 s on 8 vCPUs (AMD EPYC 9755).", "HSE06-D3(BJ) single point of a molecule in our DFT code, with a search for lower electronic states (2 atoms): 10 s on 8 vCPUs (AMD EPYC 9755).", "ωB97M-V single point of a molecule in our DFT code, with a search for lower electronic states (2 atoms): 56 s on 8 vCPUs (AMD EPYC 9755).", "rev-vdW-DF2 single point in our DFT code, with a search for lower electronic states (87 atoms): 67 s on 16 vCPUs (AMD EPYC).", "RPBE single point in our DFT code, with a search for lower electronic states (87 atoms): 64 s on 16 vCPUs (Intel Xeon).", "HSE06-D3(BJ) single point in our DFT code, with a search for lower electronic states (87 atoms): 16 s on one H100.", "ωB97M-V single point in our DFT code, with a search for lower electronic states (87 atoms): 37 s on one H100.", "rev-vdW-DF2 single points on 3 structures in our DFT code, with a search for lower electronic states (87 atoms): 167 s on 16 vCPUs (AMD EPYC).", "RPBE single points on 3 structures in our DFT code, with a search for lower electronic states (87 atoms): 90 s on 16 vCPUs (AMD EPYC).", "HSE06-D3(BJ) single points on 3 structures in our DFT code, with a search for lower electronic states (87 atoms): 44 s on one H100.", "ωB97M-V single points on 3 structures in our DFT code, with a search for lower electronic states (87 atoms): 126 s on one H100.", "r²SCAN+rVV10 force constants by finite differences in our DFT code, 4 runs (85 to 87 atoms): 409 to 707 s each on 16 vCPUs (AMD EPYC, AMD EPYC 9755, Intel Xeon, Intel Xeon 6975P-C).", "r²SCAN+rVV10 force constants by finite differences in our DFT code (2 atoms): 36 s on 8 vCPUs (AMD EPYC 9755).", "single points of a molecule or a capped cluster in HSE06-D3(BJ), ωB97M-V, r²SCAN+rVV10, in a triple-zeta basis, in our DFT code, 5 runs (2 to 12 atoms): 3 to 8 s each on 8 vCPUs (AMD EPYC).", "CCSD(T) of a molecule or a capped cluster in a triple-zeta basis, with MP2 in a quadruple-zeta one, in our DFT code, 5 runs (2 to 12 atoms): 4 to 51 s each on 8 vCPUs (AMD EPYC)."]}